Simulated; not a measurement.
{"formula": "ZnScVO4", "space_group": "C2/m", "property": "a calculation that gave no result", "of": {"calculation": "magnetocrystalline anisotropy", "settings": {"functional": "r2SCAN", "self-consistent": false}}, "method": {"name": "magnetocrystalline anisotropy, for the crystal as relaxed in r²SCAN+U (U = 1 eV on V)", "program": "dft"}, "notes": ["The remaining notes are on the crystal's structure and ground state.", "In our tests on oxides, the gap in r²SCAN with a U missed measured ones by 0.5 eV on average, and was about as often too wide as too narrow.", "r²SCAN+U can choose the wrong magnetic order, or give one to a crystal that really has none.", "With a U, an order of the d orbitals can distort a crystal far more than it really does."], "structure": {"cell": {"a": 10.495, "b": 5.975, "c": 6.16, "beta": 125.52}, "sites": [["Zn", "4i", 0.3753, 0, 0.6229], ["Sc", "2a", 0, 0, 0], ["Sc", "2c", 0, 0, 0.5], ["V", "4e", 0.25, 0.25, 0], ["O", "4i", 0.2441, 0, 0.2268], ["O", "4i", 0.2455, 0, 0.7694], ["O", "8j", 0.0157, 0.2362, 0.7647]], "relaxed_in": "r²SCAN+U (U = 1 eV on V)", "starting_structure": "a calculated one from the Alexandria database"}, "ground_state": {"method": "r²SCAN+U", "program": "dft", "energy_above_hull_meV_per_atom": 30, "magnetic_order": "antiferromagnetic"}, "notes_on_the_results": {"notes": ["The anisotropy is not settled, since the spins' response to spin–orbit coupling comes out unstable. An unstable response may be the method's fault, or the calculated collinear order may be no minimum.", "The remaining notes are on the crystal's structure and ground state.", "The crystal's structure is within 0.1 Å of space group Imma.", "The crystal's relaxation began in space group Imma with 14 atoms in the primitive cell, and didn't keep that symmetry."]}, "run_times": {"this_calculation": ["r²SCAN single point with force-theorem magnetic anisotropy, stopped by an error, 3 runs (28 atoms, 32 k-points, spin-polarised): 48 s to 3.6 min each on 16 vCPUs, summing to 5.4 min."]}}